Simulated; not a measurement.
{"formula": "Sb2Se3", "space_group": "Pnma", "property": "point defect", "of": {"defect": "Se vacancy", "site": ["Se", "4c", 0.2403, 0.25, 0.2336]}, "method": {"name": "DD-RSH-CAM supercell at one k-point, with the atoms held where r²SCAN+rVV10 left them after a search in PBEsol, and corrected for its size", "program": "VASP 6.6.1, with our DFT code for the band gap and the permittivities, our DFT code for the step to the valence-band top, and pydefect 0.10.1 for the correction", "known_error": "Seven anion vacancies' levels were 0.2 eV from measured ones on average. Any check of this hybrid's levels against measurement, here or in the notes, used r²SCAN's step from the supercell's highest filled level to the valence-band top. None was repeated with the hybrid's own step, which is used here. That step is calculated in our DFT code, and is taken to be the same in VASP."}, "notes": ["Charges from +2 to 0 were calculated, in a supercell of 60 atoms whose images lie 11.5 Å apart. There, at one mean-value k-point, away from Γ, VASP relaxed nine defect structures with PBEsol, and then, with r²SCAN+rVV10, the best at each charge that the defect held. A relaxation stops, often at its first step in the second functional, once it is predicted to gain under 4 meV more in the first or 8 meV in the second, and that gain is counted. One that runs out of steps may have up to 50 meV left. The size correction (after Kumagai and Oba) uses a static permittivity of 11.5 to 16.3 by axis. Of three sites it is on the one that is lowest at a charge of +2, by 0.70 and 0.71 eV in PBEsol. Its other charges were started only there, and on another site its levels may differ.", "Only the nearest neighbours are listed, so longer bonds may be left out.", "The remaining notes are on the crystal's structure and ground state.", "A crystal with this formula and space group has been made, but this one began from another, predicted structure, and needn't have the same arrangement of atoms.", "Without spin–orbit coupling, a narrow gap in r²SCAN+rVV10 of a compound of Sb, Te, Hg or Tl can be too wide as well as too narrow."], "caution": "Some of these results are doubtful; see the notes after them.", "values": {"host_band_gap_eV": 0.98, "stable_charges": [0], "further_charges_may_be_stable": true, "transition_levels": []}, "structure": {"cell": {"a": 12.557, "b": 3.818, "c": 12.446}, "sites": [["Sb", "4c", 0.0339, 0.25, 0.2383], ["Sb", "4c", 0.2453, 0.25, 0.442], ["Se", "4c", 0.1109, 0.25, 0.961], ["Se", "4c", 0.2403, 0.25, 0.2336], ["Se", "4c", 0.485, 0.25, 0.8837]], "relaxed_in": "r²SCAN+rVV10", "starting_structure": "a calculated one from the Alexandria database"}, "ground_state": {"method": "r²SCAN+rVV10", "program": "our DFT code", "energy_above_hull_meV_per_atom": 67, "magnetic_order": "none"}, "notes_on_the_results": {"notes": ["The perfect crystal gains by a distortion that a defect or a carrier set off in another calculation, so it is probably unstable at 0 K, and these numbers are for the undistorted form.", "From another starting structure this defect rearranged the whole cell, so a lower form exists, its energies are upper limits, and its levels may be wrong.", "VASP then ran DD-RSH-CAM on three of the defect's structures and on the perfect cell, with the atoms held. Those are the states that were stable in r²SCAN or might become so, and the hybrid hasn't tested any other charge. The valence-band top is the perfect cell's highest level, moved by DD-RSH-CAM's own step from its k-point to the true top, and the gap of 1.0 eV is DD-RSH-CAM's by our DFT code. These values leave out spin–orbit coupling, which narrows the ground state's gap by 0.07 eV. The step from the perfect cell's highest filled level to the valence-band top is 0.25 eV, by two DD-RSH-CAM runs in our DFT code on r²SCAN+rVV10's structures: the perfect supercell at its one k-point, and the crystal's own cell on a k-mesh. Having only one k-point shifts that level, usually downwards through the exact exchange, and counting the step from it cancels that error. DD-RSH-CAM's share of exact exchange falls from 100% at short range to 10% at long range, which is the inverse of the crystal's electronic permittivity, and is half way between at 0.4 Å.", "The defect is neutral at every Fermi level, with no level found in the gap. No positive state was found to be stable in the gap (though the crossing (+2/0) lies only 0.03 eV inside the valence band). No negative state was found to be stable in the gap.", "Counting from the valence-band top, the study from r²SCAN+rVV10's energies, in HSE06's gap of 0.9 eV, has no level in the gap.", "At a charge of 0, one Sb atom nearby moves 1.3 Å towards the site, and then has 2 Se at 2.62 Å and 1 Sb at 2.95 Å.", "At a charge of +1, DD-RSH-CAM leaves a force of 0.8 eV/Å, net of any in the perfect cell, on an atom of a localised state that misses being stable by 0.06 eV, so that state might gain up to some tenths of an eV by relaxing.", "No run was made at a negative charge, since the search stops where PBEsol shows no level of the defect's own for more electrons, so such a state isn't ruled out.", "The remark that a lower form exists rests on a run at a charge of −2, beyond the charges that were calculated here. So a further charge may be stable, but that doesn't show a lower form at any of these.", "The remaining notes are on the crystal's structure and ground state.", "The crystal lies 67 meV per atom above another structure of this formula, a measured one (COD 1537807) in space group Pnma too but with its atoms arranged differently."]}, "run_times": {"this_property": ["Our DFT code, r²SCAN DFPT permittivity and Born charges with their ground state (20 atoms, 90 k-points, further k-points of its own for the field's response): 4.5 min on 16 vCPUs (Intel Xeon).", "Our DFT code, RPA@r²SCAN dielectric matrix at one q-point with its ground state (20 atoms, 2 k-points, 2,489 empty bands, 100 eV screening cutoff): 4.1 min on 16 vCPUs (Intel Xeon).", "Our DFT code, DD-RSH-CAM single point (20 atoms, 32 k-points): 7.6 min on 32 vCPUs (Intel Xeon).", "Our DFT code, DD-RSH-CAM's screened stand-in single point with band energies (20 atoms, 32 k-points, bands at 1 k-point): 6.6 min on 32 vCPUs (Intel Xeon).", "Our DFT code, r²SCAN single point (20 atoms, 20 k-points): 20 s on 4 vCPUs (AMD EPYC).", "Our DFT code, r²SCAN single point (20 atoms, 90 k-points): 13 s on 16 vCPUs (AMD EPYC).", "Our DFT code, r²SCAN single point with band energies (20 atoms, 40 k-points, bands at 74 k-points): 32 s on 16 vCPUs (AMD EPYC).", "Our DFT code, r²SCAN single point with band energies, 2 runs (20 atoms, bands at 4 k-points): 17 s (32 k-points) and 30 s (40 k-points) on 4 vCPUs (AMD EPYC).", "Our DFT code, HSE06 single point with band energies (20 atoms, 32 k-points, bands at 1 k-point): 3.0 min on 32 vCPUs (AMD EPYC).", "Our DFT code, r²SCAN DFPT Γ-point phonons, permittivity and Born charges with their ground state (20 atoms, 90 k-points, further k-points of its own for the field's response): 4.6 min on 16 vCPUs (Intel Xeon).", "pydefect, finite-size charge corrections, 10 runs: 2 to 3 s each on 4 vCPUs, summing to 21 s.", "Our DFT code, DD-RSH-CAM single point of the perfect supercell for the step to the valence-band top (60 atoms, 1 k-point): 48 s on 16 vCPUs (Intel Xeon).", "Our DFT code, DD-RSH-CAM single point with band edges for the step to the valence-band top (20 atoms, 28 k-points): 87 s on 16 vCPUs (Intel Xeon).", "Its runs, timed or not, include those on the perfect crystal, and the semilocal search for the defect's structures."]}}